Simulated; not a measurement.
{"formula": "ScO2", "space_group": "C2/m", "property": "orbital make-up of the electronic states", "method": {"name": "r²SCAN, with Löwdin's projections of the states", "program": "our DFT code", "known_error": "In our tests on 61 crystals, our DFT code and VASP agreed within 0.05 eV on a centre and 1 point on a share nine times in ten, but another choice of orbitals often changes a share by 10 to 60% of itself, and typically moves a centre by 0.1 eV, or by 0.3 for an early metal's d and 0.7 for a metal's p."}, "notes": ["Our DFT code projects the states on free atoms' orbitals, made orthogonal by Löwdin's method, and our own script averages over energy, so counts and shares are approximate.", "A shell's centre is the mean energy of the middle 80% of its filled states, over all its element's atoms, and its marks are the means around their 10% and 90% points. Its count includes its share of the bonds, so a formally empty shell has one too.", "What a shell has below the lowest energy that is counted, as in the 2s bands of N, O and F, is left out, so its count can be short.", "Energies are from the valence-band top, and states are counted down to −12 eV. A shell may have gaps between its marks, so its centre is a mean and needn't be a level. Weight in a distant band can pull a mark far out, and the centre too.", "The shares of the highest filled and the lowest empty state are means over any states that are degenerate with them. Those within 0.3 eV can differ, since a flatter band nearby can outweigh that state.", "The rest of the states lies in shells that aren't named, such as most elements' outer s, or in no orbital, as between the atoms. Most metals' empty p shells aren't projected on, so their neighbours' counts and shares take in part of that weight.", "The d shell of Sc is wide enough to take in part of the neighbours' states, so its weight in the filled states can be too high.", "The remaining notes are on the crystal's structure and ground state.", "The gap in r²SCAN is typically 20 to 30% too narrow, by our tests."], "values": {"filled_shells": {"Sc 3d": {"electrons_per_atom": 1.2, "centre_eV": -2.79, "lower_mark_eV": -5.4, "upper_mark_eV": -1.0}, "O 2p": {"electrons_per_atom": 4.7, "centre_eV": -2.75, "lower_mark_eV": -5.7, "upper_mark_eV": -0.6}}, "shares_within_0.3_eV_of_the_valence_band_top_percent": {"O 2p": 91, "Sc 3d": 7, "the rest": 2}, "shares_within_0.3_eV_of_the_conduction_band_bottom_percent": {"Sc 3d": 81, "O 2p": 14, "the rest": 5}, "shares_of_the_highest_filled_state_percent": {"O 2p": 92, "Sc 3d": 7, "the rest": 1}, "shares_of_the_lowest_empty_state_percent": {"Sc 3d": 88, "O 2p": 9, "the rest": 3}}, "structure": {"cell": {"a": 6.569, "b": 3.368, "c": 5.746, "beta": 95.8}, "sites": [["Sc", "4i", 0.1784, 0, 0.2254], ["O", "4i", 0.1426, 0, 0.8536], ["O", "4i", 0.4012, 0, 0.5452]], "relaxed_in": "r²SCAN", "starting_structure": "a calculated one from the Open Quantum Materials Database"}, "ground_state": {"method": "r²SCAN", "program": "our DFT code", "energy_above_hull_meV_per_atom": 77, "magnetic_order": "none"}, "run_times": {"this_property": ["Our DFT code, r²SCAN single point with density of states (6 atoms, 405 k-points, 3,610-point k-mesh for the density of states): 9 s on 16 vCPUs (AMD EPYC)."]}}